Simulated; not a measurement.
{"formula": "Sr3Ni4In2", "space_group": "C2/m", "property": "electric field gradients and quadrupole couplings", "method": {"name": "r²SCAN", "program": "our DFT code", "known_error": "In our tests on 74 crystals, 83 quadrupole couplings of various elements lay typically 10% from the measured ones, and within 25% four times in five, though small ones can be far off."}, "notes": ["The gradients are for atoms at rest. Vzz is the tensor's principal value of largest size. A coupling is the size of eQVzz/h, for the isotope's tabulated quadrupole moment Q (Stone, IAEA, INDC(NDS)-0833, 2021). A site's number counts its element's sites in the structure's order.", "Spin–orbit coupling is left out, which can move the gradients at and beside In. In our tests it moved some heavy elements' by next to nothing, and Bi's in Bi₂Se₃ by over half."], "caution": "Some of these results are doubtful; see the notes after them.", "structure": {"cell": {"a": 10.985, "b": 4.36, "c": 8.69, "beta": 101.6}, "sites": [["Sr", "2a", 0, 0, 0], ["Sr", "4i", 0.3742, 0, 0.6205], ["Ni", "4i", 0.0814, 0, 0.6311], ["Ni", "4i", 0.2509, 0, 0.9207], ["In", "4i", 0.3231, 0, 0.2217]], "relaxed_in": "r²SCAN", "starting_structure": "a calculated one from the Alexandria database"}, "values": {"sites": {"Sr1": {"Vzz_1e21_V_per_m2": -8.95, "asymmetry": 0.19, "isotope": "87Sr", "quadrupole_coupling_size_MHz": 66.0, "highest_NQR_line_MHz": 11.0}, "Sr2": {"Vzz_1e21_V_per_m2": -5.97, "asymmetry": 0.66, "isotope": "87Sr", "quadrupole_coupling_size_MHz": 44.0, "highest_NQR_line_MHz": 7.07}, "Ni1": {"Vzz_1e21_V_per_m2": -2.89, "asymmetry": 0.63, "isotope": "61Ni", "quadrupole_coupling_size_MHz": 11.3, "highest_NQR_line_MHz": 6.03}, "Ni2": {"Vzz_1e21_V_per_m2": 2.72, "asymmetry": 0.18, "isotope": "61Ni", "quadrupole_coupling_size_MHz": 10.6, "highest_NQR_line_MHz": 5.35}, "In": {"Vzz_1e21_V_per_m2": 16.9, "asymmetry": 0.15, "Vzz_axis": "at 86° to its shortest bond (to Ni)", "isotope": "115In", "quadrupole_coupling_size_MHz": 315, "highest_NQR_line_MHz": 52.4}}}, "ground_state": {"method": "r²SCAN", "program": "our DFT code", "energy_above_hull_meV_per_atom": 96, "magnetic_order": "none"}, "notes_on_the_results": {"notes": ["By Löwdin's projections, In's p orbital along the axis of Vzz holds 0.83 electrons, and the two across it 0.88 each on average. These counts move charge from anions to cations, so they compare only between sites with like neighbours, and to about 0.03 electron. In our tests an imbalance of under 0.2 electron followed the gradient poorly.", "The gradient at Ni1 and Ni2 is less sure than the known error says. In our repeats of gradients over 0.3 × 10²¹ V/m² that passed our other checks, our DFT code's and VASP's sizes differed by over a quarter at 17 of 48 sites of Ni and 12 of 44 of Ir, against 4% of all others.", "At Sr1, Sr2, Ni1 and Ni2, a coarser mesh of k-points may change the gradient by up to a quarter, or by 0.04 × 10²¹ V/m² where it is small."]}, "run_times": {"this_property": ["Our DFT code, r²SCAN single point with electric field gradients, 2 runs (9 atoms): 15 s (960 k-points) and 50 s (1,920 k-points) on 16 vCPUs (AMD EPYC).", "Our DFT code, r²SCAN single point (9 atoms, 480 k-points): 19 s on 16 vCPUs (AMD EPYC).", "Together these used 22 vCPU-minutes."]}}